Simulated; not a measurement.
{"formula": "SiO2", "space_group": "P3_221", "property": "electronic permittivity and Born charges", "method": {"name": "HSE06 perturbation theory, with the ions held, on the structure from r²SCAN", "program": "dft", "known_error": "In our tests of HSE06 on 19 crystals without moments, the electronic permittivity was typically 2% from the measured one, and at worst 35% too low."}, "notes": ["The indices and the reflectance, at normal incidence, hold well below the gap and above the vibrations, and the polarisability is by Clausius and Mossotti's relation. A single permittivity is a mean over directions, and the single index and the reflectance follow from the mean electronic permittivity. The principal indices are listed lowest first, and the birefringence is their spread.", "Tensors have x along a and y in the plane of a and b, and a Born tensor is that of the atom at its site's listed position, with a row for each direction of the field.", "The structure's stability wasn't tested in HSE06.", "The remaining notes are on the crystal's structure and ground state.", "The gap in r²SCAN is typically 20 to 30% too narrow, by our tests."], "structure": {"cell": {"a": 4.922, "c": 5.417}, "sites": [["Si", "3a", 0.4692, 0, "2/3"], ["O", "6c", 0.1446, 0.7313, 0.5485]], "relaxed_in": "r²SCAN", "starting_structure": "a measured one from the Crystallography Open Database"}, "values": {"electronic_permittivity": 2.34, "refractive_index": 1.53, "principal_refractive_indices": [1.527, 1.527, 1.536], "birefringence": 0.009, "reflectance_below_the_gap": 0.044, "electronic_polarisability_Å3_per_formula_unit": 2.8, "electronic_permittivity_tensor": [[2.33, 0, 0], [0, 2.33, 0], [0, 0, 2.36]], "born_charges_e": [{"site": "Si", "mean": 3.39, "tensor": [[3.03, 0, 0], [0, 3.67, -0.29], [0, 0.25, 3.46]]}, {"site": "O", "mean": -1.69, "tensor": [[-1.33, -0.51, -0.33], [-0.46, -2.02, -0.7], [-0.27, -0.74, -1.73]]}]}, "measured": ["The measured refractive index is 1.553, for light polarised along c, in white light, by grain immersion in oils, on grains of a natural crystal (Swanson et al., NBS Circular 539, 1954).", "The measured refractive index is 1.544, for light polarised in the basal plane, in white light, by grain immersion in oils, on grains of a natural crystal (Swanson et al., NBS Circular 539, 1954).", "An index that is measured with visible or near-infrared light lies above its long-wavelength limit, and the more so the nearer the light is to the gap.", "Measured: electronic permittivity 2.4 (α-quartz).", "Measured: refractive index 1.555 (quartz, average index).", "Measured: refractive index 1.544 (quartz, optical frequencies).", "Measured: refractive index 1.544 (quartz, at 589 nm, birefringent).", "Measured: size of the birefringence 0.009 (quartz (amethyst), single crystal).", "Measured: size of the birefringence 0.00918 (quartz, single crystal, at 550 nm).", "Measured: size of the birefringence 0.009 (quartz, amethyst quartz)."], "ground_state": {"method": "r²SCAN", "program": "dft", "energy_above_hull_meV_per_atom": 0, "magnetic_order": "none"}, "run_times": {"this_property": ["HSE06 single point (9 atoms, 3×3×3 k-mesh): 5 s on 16 vCPUs (AMD EPYC).", "HSE06 DFPT permittivity and Born charges with their ground state (9 atoms, 3×3×3 k-mesh, 4×4×4 k-mesh for the field's response in a reduced basis, 3×3×3 k-mesh for the exact exchange in that response): 2.6 min on 16 vCPUs (AMD EPYC).", "Together these used 44 vCPU-minutes."]}}